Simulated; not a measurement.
{"material": "Nb₃Rh on O-terminated diamond(111)", "family": "contacts to diamond", "design": {"semiconductor": "diamond", "face": "(111)", "contact": "Nb3Rh", "termination": "O"}, "name": "Nb₃Rh on O-terminated diamond(111)", "semiconductor": "diamond", "semiconductor_face": "(111)", "contact": "Nb3Rh", "contact_structure": "relaxed from COD 1538197", "contact_space_group": "Pm-3n", "spin": "none, so any magnetic order is left out", "terminating_element": "O", "segregated_element": null, "method": "Periodic cells of alternating semiconductor and contact, each with two interfaces and its own orientation of the contact, which takes the strain. The learned potential PET-MAD chose each cell's endings and arrangement. Our DFT code then relaxed all but the semiconductor's middle in r²SCAN (PAW, 480 eV). A barrier joins r²SCAN's Fermi level to the bulk's HSE06 band edges through the electrostatic potential in that middle, with spin–orbit coupling in the valence edge. It and the interface energy are means of the cell's two interfaces. The interface energy is against the bulk semiconductor and the strained contact, whose strain energy is the learned potential's, at the chemical potentials given, which are in the middle of any range that is left free, and against the pure element for any added atoms. That with no reservoir has each cell at the potentials that favour it least, of those that the two crystals allow. A relaxation has settled once its forces are under 0.12 eV/Å and the next step promises under 0.03 eV, or once they are under 0.35 eV/Å and two steps have gained under 0.03 eV.", "check_against_measurements": {"summary": "This method failed its comparison with measurements on such contacts. Against published hole barriers of 38 contacts on bare or terminated diamond, it was 0.62 eV off (root mean square), and 0.31 eV too high on average. The difference between two contacts or terminations was 0.66 eV off, which ties with the 0.67 eV of predicting none. Compounds and interface energies are unchecked. That comparison came before terminated faces were made to keep their order, and a rerun of most of those cases was no better. The calculated gap is 5.30 eV, against a measured 5.47 (as quoted by Baumann and Nemanich, Journal of Applied Physics 83, 2072, 1998). So these values are this method's, and aren't known to be a real contact's.", "properties": {}}, "notes": ["the interface energy includes the added atoms' binding, against their own gas or crystal, so it can be negative", "every interface is clean and at 0 K; the search lets the outer 3 to 4 Å of each crystal mix, which for a reactive metal can take up most or all of the contact, as that may be only 11 Å thick", "the search is short and can miss the lowest arrangement, and the barriers have no image lowering or band bending", "the k-mesh is shifted to leave out the zone's centre, so states at a band's very edge aren't sampled; a negative barrier means that the Fermi level lies in the band, and its size is rough", "VASP supplied the band edges' small steps from the k-mesh to the true extrema, and the spin–orbit shift", "each face has one terminating atom for each of its outer atoms, and the search favoured arrangements that keep that layer on it under the contact"], "electron_barrier_eV": 3.48, "hole_barrier_eV": 1.81, "hse06_band_gap_eV": 5.3, "interface_energy_J_per_m2": -4.17, "interface_energy_with_no_reservoir_J_per_m2": -4.1, "values_are": "means over the cells", "cells_without_a_result": 0, "barrier_standard_error_eV": 0.37, "barrier_standard_error_is": "from the 0.52 eV by which such a contact's cells usually scatter", "chemical_potentials_against_the_elements_eV": {"C": 0.0, "Nb": -0.21, "Rh": -0.63}, "cells": [{"contact_face": "(111)", "contact_strains_percent": [3.8, 3.8], "area_angstrom2": 49.4, "formula": "C180Nb29O18Rh9", "electron_barrier_eV": 3.47, "hole_barrier_eV": 1.82, "interface_energy_J_per_m2": -4.19, "k_mesh": [4, 4, 1], "largest_force_eV_per_angstrom": 0.302, "relaxation_settled": true, "thickest_mixed_layer_angstrom": 0.0, "contact_atoms": 38, "contact_atoms_over_3.6_angstrom_from_the_semiconductors": 27, "structure_from_the_learned_potential": {"lattice_angstrom": [[7.553, 0.0, 0.0], [-3.777, 6.541, 0.0], [-3.281, 2.438, 36.422]], "species": ["Nb", "Nb", "Nb", "Rh", "Rh", "Nb", "Nb", "Nb", "Nb", "Nb", "Nb", "O", "O", "O", "O", "O", "O", "O", "O", "O", "C", "C", "C", "C", "C", "C", "C", "C", "C", "C", "C", "C", "C", "C", "C", "C", "C", "C", "C", "C", "C", "C", "C", "C", "C", "C", "C", "C", "C", "C", "C", "C", "C", "C", "C", "C", "C", "C", "C", "C", "C", "C", "C", "C", "C", "C", "C", "C", "C", "C", "C", "C", "C", "C", "C", "C", "C", "C", "C", "C", "C", "C", "C", "C", "C", "C", "C", "C", "C", "C", "C", "C", "C", "C", "C", "C", "C", "C", "C", "C", "C", "C", "C", "C", "C", "C", "C", "C", "C", "C", "C", "C", "C", "C", "C", "C", "C", "C", "C", "C", "C", "C", "C", "C", "C", "C", "C", "C", "C", "C", "C", "C", "C", "C", "C", "C", "C", "C", "C", "C", "C", "C", "C", "C", "C", "C", "C", "C", "C", "C", "C", "C", "C", "C", "C", "C", "C", "C", "C", "C", "C", "C", "C", "C", "C", "C", "C", "C", "C", "C", "C", "C", "C", "C", "C", "C", "C", "C", "C", "C", "C", "C", "C", "C", "C", "C", "C", "C", "C", "C", "C", "C", "C", "C", "C", "C", "C", "C", "C", "C", "O", "O", "O", "O", "O", "O", "O", "O", "O", "Nb", "Nb", "Nb", "Nb", "Nb", "Rh", "Rh", "Nb", "Nb", "Nb", "Rh", "Nb", "Nb", "Nb", "Rh", "Nb", "Nb", "Nb", "Rh", "Nb", "Nb", "Nb", "Rh", "Nb", "Nb", "Nb", "Rh"], "cartesian_positions_angstrom": [[-1.445, 3.665, -13.858], [2.043, 0.359, -13.767], [1.329, 5.603, -13.78], [3.248, 3.116, -13.206], [-0.352, 5.633, -11.953], [0.19, 2.833, -11.929], [5.185, 1.353, -11.448], [0.046, 0.094, -11.417], [-2.4, 4.27, -11.262], [2.187, 4.501, -11.24], [2.519, 1.519, -11.223], [0.009, 2.915, -9.956], [6.324, 0.706, -9.894], [3.752, 5.08, -9.893], [5.023, 2.842, -9.891], [3.811, 0.733, -9.882], [1.278, 0.705, -9.865], [-1.287, 5.079, -9.859], [2.529, 2.953, -9.847], [1.199, 5.143, -9.789], [0.0, 2.911, -8.555], [6.308, 0.725, -8.492], [5.035, 2.889, -8.488], [-1.262, 5.086, -8.484], [1.262, 0.719, -8.473], [3.783, 0.732, -8.477], [3.77, 5.09, -8.462], [2.519, 2.924, -8.458], [1.245, 5.096, -8.435], [0.007, 1.46, -7.983], [-1.258, 3.628, -7.988], [5.043, 1.446, -7.967], [2.517, 1.458, -7.96], [3.782, 3.636, -7.957], [-2.52, 5.81, -7.952], [1.249, 3.631, -7.959], [2.516, 5.82, -7.947], [-0.009, 5.82, -7.941], [0.003, 1.468, -6.428], [-1.253, 3.627, -6.432], [2.524, 1.451, -6.418], [5.041, 1.451, -6.421], [1.255, 3.632, -6.419], [3.781, 3.634, -6.418], [-2.523, 5.813, -6.412], [2.525, 5.817, -6.411], [-0.009, 5.82, -6.41], [3.781, 2.18, -5.907], [6.295, 2.181, -5.905], [0.0, 0.012, -5.906], [5.037, -0.001, -5.907], [2.521, 4.36, -5.904], [1.266, 2.181, -5.907], [-2.514, 4.356, -5.909], [-0.002, 4.36, -5.907], [2.513, 0.0, -5.897], [3.779, 2.183, -4.367], [5.037, 0.0, -4.369], [-1.254, 2.181, -4.363], [0.004, 0.001, -4.367], [-1.257, 6.543, -4.362], [0.0, 4.363, -4.368], [1.258, 2.18, -4.367], [-2.513, 4.363, -4.368], [2.518, 4.363, -4.365], [5.038, 2.91, -3.855], [3.78, 5.088, -3.855], [6.297, 0.726, -3.855], [0.003, 2.911, -3.852], [-1.257, 5.088, -3.852], [1.261, 0.728, -3.851], [2.518, 2.908, -3.854], [1.258, 5.089, -3.853], [3.78, 0.73, -3.852], [5.036, 2.907, -2.313], [3.777, 5.088, -2.313], [6.294, 0.727, -2.313], [0.0, 2.907, -2.313], [-1.259, 5.088, -2.313], [1.259, 0.727, -2.313], [2.518, 2.907, -2.313], [1.259, 5.088, -2.313], [3.777, 0.727, -2.313], [-1.259, 3.634, -1.799], [-2.518, 5.814, -1.799], [0.0, 1.454, -1.799], [1.259, 3.634, -1.799], [0.0, 5.814, -1.799], [2.518, 1.454, -1.799], [3.777, 3.634, -1.799], [2.518, 5.814, -1.799], [5.036, 1.454, -1.799], [-1.259, 3.634, -0.257], [-2.518, 5.814, -0.257], [0.0, 1.454, -0.257], [1.259, 3.634, -0.257], [0.0, 5.814, -0.257], [2.518, 1.454, -0.257], [3.777, 3.634, -0.257], [2.518, 5.814, -0.257], [5.036, 1.454, -0.257], [0.0, 4.361, 0.257], [-1.259, 6.541, 0.257], [1.259, 2.18, 0.257], [2.518, 4.361, 0.257], [1.259, 6.541, 0.257], [3.777, 2.18, 0.257], [5.036, 4.361, 0.257], [0.0, 0.0, 0.257], [-1.259, 2.18, 0.257], [0.0, 4.361, 1.799], [-1.259, 6.541, 1.799], [1.259, 2.18, 1.799], [2.518, 4.361, 1.799], [1.259, 6.541, 1.799], [3.777, 2.18, 1.799], [5.036, 4.361, 1.799], [0.0, 0.0, 1.799], [-1.259, 2.18, 1.799], [1.259, 5.088, 2.313], [3.777, 0.727, 2.313], [2.518, 2.907, 2.313], [3.777, 5.088, 2.313], [6.294, 0.727, 2.313], [5.036, 2.907, 2.313], [-1.259, 5.088, 2.313], [1.259, 0.727, 2.313], [0.0, 2.907, 2.313], [1.256, 5.09, 3.853], [3.778, 0.724, 3.855], [2.518, 2.906, 3.855], [3.774, 5.087, 3.852], [6.293, 0.727, 3.852], [5.041, 2.912, 3.855], [-1.259, 5.084, 3.851], [1.259, 0.724, 3.855], [0.003, 2.908, 3.853], [-1.253, 3.635, 4.373], [1.26, 3.636, 4.366], [-2.517, 5.81, 4.365], [-0.0, 1.454, 4.363], [2.516, 5.815, 4.369], [-0.004, 5.812, 4.37], [3.779, 3.633, 4.365], [2.519, 1.452, 4.367], [5.036, 1.457, 4.364], [-1.26, 3.64, 5.911], [1.255, 3.631, 5.907], [-2.521, 5.814, 5.901], [-0.009, 1.458, 5.901], [2.518, 5.821, 5.907], [-0.008, 5.824, 5.908], [3.77, 3.637, 5.904], [2.517, 1.46, 5.907], [5.032, 1.456, 5.902], [-1.265, 2.186, 6.418], [-0.001, 4.368, 6.418], [3.777, 2.185, 6.419], [1.257, 6.543, 6.416], [-2.522, 4.363, 6.417], [1.252, 2.176, 6.418], [3.779, 6.546, 6.417], [2.512, 4.366, 6.418], [-1.27, 6.547, 6.419], [-1.258, 2.19, 7.955], [1.259, 6.532, 7.952], [-3.784, 6.541, 7.953], [3.767, 2.183, 7.96], [-0.016, 4.367, 7.964], [2.513, 4.367, 7.961], [1.25, 2.175, 7.963], [-2.522, 4.37, 7.958], [-1.259, 6.543, 7.962], [6.292, 0.733, 8.456], [3.781, 0.722, 8.466], [1.246, 5.08, 8.48], [5.032, 2.919, 8.462], [3.776, 5.089, 8.478], [1.25, 0.716, 8.476], [2.505, 2.914, 8.474], [-0.002, 2.916, 8.479], [-1.269, 5.098, 8.494], [6.298, 0.727, 9.982], [3.773, 0.723, 9.997], [5.029, 2.91, 9.999], [1.255, 5.078, 10.024], [3.775, 5.077, 10.02], [2.514, 2.903, 10.015], [-0.005, 2.908, 10.024], [1.252, 0.717, 10.022], [-1.258, 5.093, 10.059], [5.041, 1.454, 10.472], [2.518, 5.812, 10.494], [2.511, 1.447, 10.514], [-0.002, 1.457, 10.529], [-1.264, 3.633, 10.543], [0.019, 5.821, 10.562], [1.253, 3.619, 10.553], [3.765, 3.62, 10.549], [-2.533, 5.809, 10.578], [5.085, 1.469, 11.836], [2.529, 5.83, 11.873], [2.492, 1.441, 11.886], [-0.012, 1.477, 11.931], [-1.263, 3.652, 11.955], [1.232, 3.591, 11.955], [3.73, 3.6, 11.947], [0.057, 5.827, 11.99], [-2.558, 5.807, 12.005], [3.823, 0.988, 13.132], [4.907, 4.209, 13.338], [1.5, 4.974, 13.375], [7.345, 0.144, 13.395], [-0.154, 2.856, 13.492], [1.886, 1.021, 14.737], [-0.235, 5.542, 15.13], [4.901, 2.067, 15.545], [1.951, 3.351, 15.729], [4.485, 5.294, 15.84], [-0.25, 1.438, 16.258], [2.861, 0.795, 17.136], [-1.034, 4.024, 17.034], [1.746, 5.733, 16.911], [3.708, 3.498, 17.808], [-2.918, 6.245, 18.466], [5.593, 1.284, 18.477], [0.852, 2.953, 18.442], [-0.092, 5.644, 19.202], [2.72, 5.092, 19.857], [2.768, 1.873, 19.909], [5.538, 3.505, 19.922], [-0.082, 1.312, 20.508], [0.83, 4.005, 21.335], [-1.949, 5.674, 21.333], [4.628, 0.753, 21.367], [3.636, 3.511, 22.178]]}, "structure_relaxed_in_r2scan": {"lattice_angstrom": [[7.553, 0.0, 0.0], [-3.777, 6.541, 0.0], [-3.253, 2.397, 36.443]], "species": ["Nb", "Nb", "Nb", "Rh", "Rh", "Nb", "Nb", "Nb", "Nb", "Nb", "Nb", "O", "O", "O", "O", "O", "O", "O", "O", "O", "C", "C", "C", "C", "C", "C", "C", "C", "C", "C", "C", "C", "C", "C", "C", "C", "C", "C", "C", "C", "C", "C", "C", "C", "C", "C", "C", "C", "C", "C", "C", "C", "C", "C", "C", "C", "C", "C", "C", "C", "C", "C", "C", "C", "C", "C", "C", "C", "C", "C", "C", "C", "C", "C", "C", "C", "C", "C", "C", "C", "C", "C", "C", "C", "C", "C", "C", "C", "C", "C", "C", "C", "C", "C", "C", "C", "C", "C", "C", "C", "C", "C", "C", "C", "C", "C", "C", "C", "C", "C", "C", "C", "C", "C", "C", "C", "C", "C", "C", "C", "C", "C", "C", "C", "C", "C", "C", "C", "C", "C", "C", "C", "C", "C", "C", "C", "C", "C", "C", "C", "C", "C", "C", "C", "C", "C", "C", "C", "C", "C", "C", "C", "C", "C", "C", "C", "C", "C", "C", "C", "C", "C", "C", "C", "C", "C", "C", "C", "C", "C", "C", "C", "C", "C", "C", "C", "C", "C", "C", "C", "C", "C", "C", "C", "C", "C", "C", "C", "C", "C", "C", "C", "C", "C", "C", "C", "C", "C", "C", "C", "O", "O", "O", "O", "O", "O", "O", "O", "O", "Nb", "Nb", "Nb", "Nb", "Nb", "Rh", "Rh", "Nb", "Nb", "Nb", "Rh", "Nb", "Nb", "Nb", "Rh", "Nb", "Nb", "Nb", "Rh", "Nb", "Nb", "Nb", "Rh", "Nb", "Nb", "Nb", "Rh"], "cartesian_positions_angstrom": [[-1.467, 3.705, -13.858], [2.019, 0.476, -13.822], [1.362, 5.646, -13.773], [3.231, 3.186, -13.168], [-0.41, 5.653, -12.074], [0.241, 2.785, -11.984], [5.202, 1.261, -11.476], [0.071, 0.087, -11.445], [-2.371, 4.231, -11.234], [2.164, 4.556, -11.246], [2.579, 1.562, -11.243], [0.006, 2.91, -9.978], [6.338, 0.7, -9.901], [3.761, 5.069, -9.896], [5.032, 2.827, -9.882], [3.8, 0.739, -9.872], [1.295, 0.72, -9.887], [-1.274, 5.09, -9.861], [2.517, 2.977, -9.842], [1.177, 5.151, -9.779], [0.003, 2.907, -8.574], [6.306, 0.718, -8.501], [5.038, 2.887, -8.486], [-1.265, 5.082, -8.486], [1.265, 0.723, -8.494], [3.786, 0.731, -8.482], [3.779, 5.083, -8.47], [2.515, 2.922, -8.461], [1.244, 5.098, -8.43], [0.004, 1.455, -8.004], [-1.253, 3.622, -7.992], [5.045, 1.446, -7.97], [2.52, 1.455, -7.968], [3.781, 3.63, -7.96], [-2.517, 5.816, -7.962], [1.248, 3.632, -7.964], [2.522, 5.816, -7.956], [-0.013, 5.82, -7.939], [0.002, 1.456, -6.442], [-1.253, 3.627, -6.437], [2.515, 1.45, -6.424], [5.046, 1.448, -6.428], [1.249, 3.629, -6.423], [3.782, 3.635, -6.419], [-2.515, 5.816, -6.421], [2.521, 5.817, -6.419], [-0.01, 5.817, -6.411], [3.78, 2.175, -5.915], [6.3, 2.179, -5.915], [0.003, 0.001, -5.913], [5.034, -0.001, -5.904], [2.515, 4.36, -5.907], [1.256, 2.179, -5.912], [-2.512, 4.36, -5.914], [-0.004, 4.36, -5.911], [2.516, 0.001, -5.899], [3.777, 2.176, -4.371], [5.034, -0.0, -4.365], [-1.255, 2.18, -4.369], [0.002, 0.004, -4.37], [-1.262, 6.543, -4.363], [-0.002, 4.36, -4.372], [1.26, 2.178, -4.37], [-2.514, 4.361, -4.371], [2.518, 4.36, -4.365], [5.035, 2.907, -3.857], [3.779, 5.089, -3.857], [6.294, 0.725, -3.855], [0.003, 2.908, -3.855], [-1.257, 5.088, -3.854], [1.259, 0.727, -3.852], [2.519, 2.906, -3.854], [1.257, 5.086, -3.854], [3.775, 0.725, -3.852], [5.036, 2.907, -2.313], [3.777, 5.088, -2.313], [6.294, 0.727, -2.313], [0.0, 2.907, -2.313], [-1.259, 5.088, -2.313], [1.259, 0.727, -2.313], [2.518, 2.907, -2.313], [1.259, 5.088, -2.313], [3.777, 0.727, -2.313], [-1.259, 3.634, -1.799], [-2.518, 5.814, -1.799], [0.0, 1.454, -1.799], [1.259, 3.634, -1.799], [0.0, 5.814, -1.799], [2.518, 1.454, -1.799], [3.777, 3.634, -1.799], [2.518, 5.814, -1.799], [5.036, 1.454, -1.799], [-1.259, 3.634, -0.257], [-2.518, 5.814, -0.257], [0.0, 1.454, -0.257], [1.259, 3.634, -0.257], [0.0, 5.814, -0.257], [2.518, 1.454, -0.257], [3.777, 3.634, -0.257], [2.518, 5.814, -0.257], [5.036, 1.454, -0.257], [0.0, 4.361, 0.257], [-1.259, 6.541, 0.257], [1.259, 2.18, 0.257], [2.518, 4.361, 0.257], [1.259, 6.541, 0.257], [3.777, 2.18, 0.257], [5.036, 4.361, 0.257], [0.0, 0.0, 0.257], [-1.259, 2.18, 0.257], [0.0, 4.361, 1.799], [-1.259, 6.541, 1.799], [1.259, 2.18, 1.799], [2.518, 4.361, 1.799], [1.259, 6.541, 1.799], [3.777, 2.18, 1.799], [5.036, 4.361, 1.799], [0.0, 0.0, 1.799], [-1.259, 2.18, 1.799], [1.259, 5.088, 2.313], [3.777, 0.727, 2.313], [2.518, 2.907, 2.313], [3.777, 5.088, 2.313], [6.294, 0.727, 2.313], [5.036, 2.907, 2.313], [-1.259, 5.088, 2.313], [1.259, 0.727, 2.313], [0.0, 2.907, 2.313], [1.257, 5.092, 3.853], [3.775, 0.734, 3.853], [2.517, 2.91, 3.857], [3.771, 5.093, 3.854], [6.292, 0.732, 3.854], [5.035, 2.912, 3.854], [-1.261, 5.09, 3.855], [1.256, 0.732, 3.854], [-0.001, 2.912, 3.855], [-1.26, 3.637, 4.374], [1.258, 3.64, 4.369], [-2.521, 5.818, 4.367], [-0.002, 1.457, 4.369], [2.513, 5.82, 4.371], [-0.001, 5.822, 4.363], [3.777, 3.639, 4.37], [2.515, 1.455, 4.371], [5.033, 1.459, 4.367], [-1.26, 3.639, 5.914], [1.256, 3.641, 5.913], [-2.518, 5.819, 5.908], [-0.001, 1.457, 5.909], [2.518, 5.816, 5.911], [-0.004, 5.817, 5.905], [3.778, 3.64, 5.912], [2.513, 1.456, 5.914], [5.036, 1.46, 5.909], [-1.257, 2.186, 6.424], [-0.004, 4.367, 6.43], [3.773, 2.185, 6.424], [1.256, 6.543, 6.422], [-2.515, 4.369, 6.424], [1.254, 2.187, 6.427], [3.777, 6.545, 6.419], [2.517, 4.364, 6.427], [-1.261, 6.542, 6.428], [-1.261, 2.183, 7.962], [1.262, 6.539, 7.964], [-3.769, 6.538, 7.958], [3.778, 2.18, 7.964], [-0.006, 4.362, 7.975], [2.516, 4.354, 7.969], [1.259, 2.178, 7.97], [-2.515, 4.368, 7.967], [-1.259, 6.542, 7.971], [6.304, 0.727, 8.471], [3.779, 0.723, 8.478], [1.256, 5.082, 8.488], [5.035, 2.916, 8.473], [3.779, 5.086, 8.48], [1.256, 0.721, 8.486], [2.516, 2.902, 8.482], [-0.001, 2.906, 8.482], [-1.262, 5.097, 8.499], [6.3, 0.724, 10.001], [3.78, 0.717, 10.012], [5.035, 2.916, 10.011], [1.261, 5.09, 10.034], [3.777, 5.083, 10.024], [2.512, 2.898, 10.02], [-0.001, 2.904, 10.027], [1.253, 0.723, 10.033], [-1.257, 5.095, 10.067], [5.042, 1.461, 10.492], [2.527, 5.814, 10.514], [2.516, 1.441, 10.523], [-0.003, 1.457, 10.544], [-1.255, 3.637, 10.552], [0.02, 5.818, 10.58], [1.252, 3.626, 10.55], [3.764, 3.626, 10.546], [-2.531, 5.811, 10.592], [5.086, 1.499, 11.861], [2.549, 5.826, 11.886], [2.491, 1.448, 11.892], [-0.008, 1.49, 11.932], [-1.246, 3.646, 11.955], [1.233, 3.586, 11.945], [3.704, 3.612, 11.935], [0.067, 5.821, 12.001], [-2.557, 5.81, 12.019], [3.801, 0.96, 13.153], [4.916, 4.158, 13.32], [1.577, 4.913, 13.388], [7.355, 0.169, 13.422], [-0.127, 2.865, 13.506], [1.896, 1.024, 14.789], [-0.188, 5.569, 15.1], [4.914, 2.092, 15.617], [1.96, 3.363, 15.705], [4.476, 5.29, 15.8], [-0.301, 1.412, 16.286], [2.824, 0.826, 17.141], [-1.043, 4.091, 17.055], [1.749, 5.686, 16.959], [3.702, 3.519, 17.832], [-2.914, 6.254, 18.505], [5.6, 1.288, 18.486], [0.861, 2.996, 18.422], [-0.081, 5.673, 19.221], [2.718, 5.104, 19.881], [2.746, 1.898, 19.91], [5.558, 3.512, 19.917], [-0.064, 1.311, 20.534], [0.83, 4.041, 21.338], [-1.942, 5.7, 21.336], [4.648, 0.783, 21.355], [3.654, 3.513, 22.141]]}}, {"contact_face": "(111)", "contact_strains_percent": [3.8, 3.8], "area_angstrom2": 49.4, "formula": "C162Nb29O18Rh9", "electron_barrier_eV": 3.49, "hole_barrier_eV": 1.81, "interface_energy_J_per_m2": -4.14, "k_mesh": [4, 4, 1], "largest_force_eV_per_angstrom": 0.312, "relaxation_settled": true, "thickest_mixed_layer_angstrom": 0.0, "contact_atoms": 38, "contact_atoms_over_3.6_angstrom_from_the_semiconductors": 27, "structure_from_the_learned_potential": {"lattice_angstrom": [[7.553, 0.0, 0.0], [-3.777, 6.541, 0.0], [0.427, -2.713, 34.248]], "species": ["Nb", "Nb", "Nb", "Rh", "Rh", "Nb", "Nb", "Nb", "Nb", "Nb", "O", "O", "O", "O", "O", "O", "O", "O", "O", "C", "C", "C", "C", "C", "C", "C", "C", "C", "C", "C", "C", "C", "C", "C", "C", "C", "C", "C", "C", "C", "C", "C", "C", "C", "C", "C", "C", "C", "C", "C", "C", "C", "C", "C", "C", "C", "C", "C", "C", "C", "C", "C", "C", "C", "C", "C", "C", "C", "C", "C", "C", "C", "C", "C", "C", "C", "C", "C", "C", "C", "C", "C", "C", "C", "C", "C", "C", "C", "C", "C", "C", "C", "C", "C", "C", "C", "C", "C", "C", "C", "C", "C", "C", "C", "C", "C", "C", "C", "C", "C", "C", "C", "C", "C", "C", "C", "C", "C", "C", "C", "C", "C", "C", "C", "C", "C", "C", "C", "C", "C", "C", "C", "C", "C", "C", "C", "C", "C", "C", "C", "C", "C", "C", "C", "C", "C", "C", "C", "C", "C", "C", "C", "C", "C", "C", "C", "C", "C", "C", "C", "C", "C", "C", "C", "C", "C", "C", "C", "C", "C", "C", "C", "C", "C", "C", "C", "C", "C", "C", "C", "C", "O", "O", "O", "O", "O", "O", "O", "O", "O", "Nb", "Nb", "Nb", "Nb", "Nb", "Nb", "Rh", "Rh", "Nb", "Nb", "Nb", "Rh", "Nb", "Nb", "Nb", "Rh", "Nb", "Nb", "Nb", "Rh", "Nb", "Nb", "Nb", "Rh", "Nb", "Nb", "Nb", "Rh"], "cartesian_positions_angstrom": [[-0.241, 1.32, -13.721], [2.713, 0.199, -13.562], [2.286, 3.46, -13.583], [5.026, 3.92, -12.886], [1.236, 2.108, -11.838], [0.035, 4.57, -11.406], [2.429, 5.832, -11.394], [6.249, 2.145, -11.271], [-2.479, 5.966, -11.235], [3.63, 1.989, -11.186], [3.772, 5.092, -9.915], [1.27, 5.093, -9.887], [-0.016, 2.96, -9.889], [-1.26, 5.089, -9.887], [6.291, 0.708, -9.863], [2.534, 2.917, -9.861], [5.002, 2.899, -9.867], [3.772, 0.69, -9.823], [1.256, 0.751, -9.833], [3.773, 5.092, -8.498], [1.262, 5.09, -8.481], [-0.007, 2.921, -8.484], [2.524, 2.907, -8.48], [-1.26, 5.09, -8.478], [6.292, 0.724, -8.464], [5.025, 2.898, -8.47], [1.256, 0.738, -8.459], [3.77, 0.723, -8.444], [1.258, 3.634, -7.967], [3.775, 3.637, -7.956], [-1.268, 3.635, -7.963], [-2.522, 5.818, -7.967], [-0.001, 5.812, -7.95], [-0.004, 1.462, -7.957], [2.518, 5.814, -7.962], [2.512, 1.458, -7.937], [5.031, 1.451, -7.938], [1.25, 3.638, -6.421], [-1.266, 3.63, -6.42], [3.779, 3.642, -6.417], [0.002, 5.812, -6.413], [-0.006, 1.462, -6.417], [-2.528, 5.816, -6.423], [2.514, 1.455, -6.41], [5.029, 1.457, -6.406], [2.514, 5.809, -6.419], [-0.012, 4.362, -5.904], [2.514, 4.357, -5.904], [-1.263, 2.179, -5.9], [-0.009, 0.005, -5.908], [5.036, 4.366, -5.902], [1.26, 6.543, -5.898], [3.768, 2.188, -5.898], [1.255, 2.186, -5.902], [-1.265, 6.538, -5.906], [-1.264, 2.184, -4.363], [-0.004, 4.359, -4.364], [2.513, 4.363, -4.362], [3.774, 2.186, -4.359], [1.258, 6.54, -4.359], [5.032, 4.36, -4.363], [-0.006, 0.0, -4.365], [1.253, 2.184, -4.362], [-1.264, 6.541, -4.365], [5.033, 2.909, -3.846], [3.774, 5.088, -3.851], [6.291, 0.732, -3.85], [-0.006, 2.907, -3.848], [-1.263, 5.087, -3.851], [1.253, 0.73, -3.852], [2.512, 2.91, -3.85], [1.253, 5.086, -3.848], [3.774, 0.728, -3.852], [5.036, 2.907, -2.313], [3.777, 5.088, -2.313], [6.294, 0.727, -2.313], [0.0, 2.907, -2.313], [-1.259, 5.088, -2.313], [1.259, 0.727, -2.313], [2.518, 2.907, -2.313], [1.259, 5.088, -2.313], [3.777, 0.727, -2.313], [-1.259, 3.634, -1.799], [-2.518, 5.814, -1.799], [0.0, 1.454, -1.799], [1.259, 3.634, -1.799], [0.0, 5.814, -1.799], [2.518, 1.454, -1.799], [3.777, 3.634, -1.799], [2.518, 5.814, -1.799], [5.036, 1.454, -1.799], [-1.259, 3.634, -0.257], [-2.518, 5.814, -0.257], [0.0, 1.454, -0.257], [1.259, 3.634, -0.257], [0.0, 5.814, -0.257], [2.518, 1.454, -0.257], [3.777, 3.634, -0.257], [2.518, 5.814, -0.257], [5.036, 1.454, -0.257], [0.0, 4.361, 0.257], [-1.259, 6.541, 0.257], [1.259, 2.18, 0.257], [2.518, 4.361, 0.257], [1.259, 6.541, 0.257], [3.777, 2.18, 0.257], [5.036, 4.361, 0.257], [0.0, 0.0, 0.257], [-1.259, 2.18, 0.257], [0.0, 4.361, 1.799], [-1.259, 6.541, 1.799], [1.259, 2.18, 1.799], [2.518, 4.361, 1.799], [1.259, 6.541, 1.799], [3.777, 2.18, 1.799], [5.036, 4.361, 1.799], [0.0, 0.0, 1.799], [-1.259, 2.18, 1.799], [1.259, 5.088, 2.313], [3.777, 0.727, 2.313], [2.518, 2.907, 2.313], [3.777, 5.088, 2.313], [6.294, 0.727, 2.313], [5.036, 2.907, 2.313], [-1.259, 5.088, 2.313], [1.259, 0.727, 2.313], [0.0, 2.907, 2.313], [1.257, 5.089, 3.849], [3.776, 0.729, 3.85], [2.52, 2.907, 3.851], [3.774, 5.088, 3.85], [6.293, 0.726, 3.848], [5.034, 2.906, 3.848], [-1.258, 5.085, 3.848], [1.258, 0.728, 3.852], [-0.004, 2.91, 3.854], [3.779, 3.635, 4.364], [-0.002, 5.815, 4.36], [-2.518, 5.812, 4.362], [-1.266, 3.635, 4.369], [2.519, 1.455, 4.364], [2.517, 5.814, 4.36], [5.036, 1.454, 4.357], [1.26, 3.634, 4.362], [-0.001, 1.452, 4.363], [-0.006, 5.818, 5.895], [5.03, 1.455, 5.892], [-1.266, 3.635, 5.905], [2.516, 5.812, 5.898], [3.777, 3.637, 5.904], [1.253, 3.637, 5.902], [-2.523, 5.814, 5.905], [2.52, 1.455, 5.906], [-0.004, 1.458, 5.904], [5.031, 0.003, 6.399], [6.286, 2.18, 6.407], [1.259, 2.184, 6.414], [-0.012, 4.362, 6.406], [2.515, 0.001, 6.414], [5.03, 4.365, 6.429], [2.524, 4.358, 6.416], [3.773, 6.539, 6.418], [3.781, 2.184, 6.417], [5.026, -0.004, 7.926], [6.284, 2.182, 7.941], [-0.017, 4.361, 7.936], [1.254, 2.187, 7.956], [2.519, 4.359, 7.954], [2.509, 0.006, 7.955], [3.767, 6.537, 7.966], [3.78, 2.185, 7.963], [5.022, 4.37, 7.985], [1.249, 5.072, 8.426], [6.276, 0.723, 8.444], [1.252, 0.735, 8.466], [3.776, 0.725, 8.457], [-0.016, 2.911, 8.461], [2.518, 2.908, 8.482], [-1.267, 5.1, 8.483], [5.048, 2.916, 8.481], [3.762, 5.09, 8.548], [1.227, 5.014, 9.78], [6.238, 0.715, 9.832], [1.27, 0.757, 9.858], [2.539, 2.882, 9.859], [-0.026, 2.935, 9.865], [-1.256, 5.131, 9.885], [5.1, 2.927, 9.884], [3.796, 0.709, 9.887], [3.763, 5.098, 9.955], [-0.065, 1.419, 11.208], [1.294, 6.179, 11.238], [3.804, 2.325, 11.262], [-1.364, 6.536, 11.416], [-1.241, 3.817, 11.438], [3.743, 5.29, 11.924], [1.591, 3.404, 11.961], [5.768, 1.261, 13.199], [1.201, 1.579, 13.764], [0.798, 4.891, 13.778], [3.863, 3.453, 13.852], [-1.846, 5.45, 14.235], [3.811, 1.14, 15.042], [-0.877, 2.77, 15.092], [2.85, 6.084, 15.075], [1.913, 3.337, 15.894], [0.008, 5.531, 16.535], [4.798, 3.875, 16.536], [0.971, 0.566, 16.514], [5.701, 1.135, 17.232], [0.031, 3.294, 17.964], [2.814, 4.945, 17.923], [2.869, 1.74, 17.923], [-1.83, 5.56, 18.582], [-0.036, 1.11, 19.455], [0.996, 6.06, 19.42], [4.825, 2.772, 19.374], [1.867, 3.288, 20.263]]}, "structure_relaxed_in_r2scan": {"lattice_angstrom": [[7.553, 0.0, 0.0], [-3.777, 6.541, 0.0], [0.109, -2.578, 34.293]], "species": ["Nb", "Nb", "Nb", "Rh", "Rh", "Nb", "Nb", "Nb", "Nb", "Nb", "O", "O", "O", "O", "O", "O", "O", "O", "O", "C", "C", "C", "C", "C", "C", "C", "C", "C", "C", "C", "C", "C", "C", "C", "C", "C", "C", "C", "C", "C", "C", "C", "C", "C", "C", "C", "C", "C", "C", "C", "C", "C", "C", "C", "C", "C", "C", "C", "C", "C", "C", "C", "C", "C", "C", "C", "C", "C", "C", "C", "C", "C", "C", "C", "C", "C", "C", "C", "C", "C", "C", "C", "C", "C", "C", "C", "C", "C", "C", "C", "C", "C", "C", "C", "C", "C", "C", "C", "C", "C", "C", "C", "C", "C", "C", "C", "C", "C", "C", "C", "C", "C", "C", "C", "C", "C", "C", "C", "C", "C", "C", "C", "C", "C", "C", "C", "C", "C", "C", "C", "C", "C", "C", "C", "C", "C", "C", "C", "C", "C", "C", "C", "C", "C", "C", "C", "C", "C", "C", "C", "C", "C", "C", "C", "C", "C", "C", "C", "C", "C", "C", "C", "C", "C", "C", "C", "C", "C", "C", "C", "C", "C", "C", "C", "C", "C", "C", "C", "C", "C", "C", "O", "O", "O", "O", "O", "O", "O", "O", "O", "Nb", "Nb", "Nb", "Nb", "Nb", "Nb", "Rh", "Rh", "Nb", "Nb", "Nb", "Rh", "Nb", "Nb", "Nb", "Rh", "Nb", "Nb", "Nb", "Rh", "Nb", "Nb", "Nb", "Rh", "Nb", "Nb", "Nb", "Rh"], "cartesian_positions_angstrom": [[-0.173, 0.635, -13.619], [2.839, 0.099, -13.578], [2.54, 3.598, -13.701], [4.969, 4.112, -12.828], [1.199, 2.264, -12.198], [0.046, 4.562, -11.414], [2.488, 5.677, -11.341], [6.302, 2.076, -11.395], [-2.38, 6.067, -11.205], [3.578, 2.028, -11.186], [3.829, 5.093, -9.895], [1.268, 5.082, -9.862], [-0.001, 2.921, -9.946], [-1.237, 5.083, -9.87], [6.293, 0.682, -9.908], [2.506, 2.919, -9.858], [5.017, 2.878, -9.915], [3.772, 0.677, -9.843], [1.258, 0.792, -9.81], [3.792, 5.093, -8.496], [1.266, 5.083, -8.474], [-0.003, 2.911, -8.531], [2.528, 2.906, -8.482], [-1.251, 5.085, -8.476], [6.293, 0.712, -8.502], [5.039, 2.892, -8.512], [1.264, 0.737, -8.449], [3.78, 0.722, -8.467], [1.26, 3.628, -7.98], [3.788, 3.632, -7.983], [-1.257, 3.627, -7.987], [-2.51, 5.815, -7.958], [0.004, 5.808, -7.956], [-0.006, 1.455, -7.983], [2.527, 5.809, -7.974], [2.524, 1.455, -7.942], [5.041, 1.448, -7.969], [1.256, 3.626, -6.431], [-1.259, 3.631, -6.432], [3.78, 3.636, -6.436], [0.002, 5.812, -6.419], [-0.004, 1.457, -6.436], [-2.516, 5.811, -6.42], [2.522, 1.458, -6.413], [5.042, 1.453, -6.424], [2.522, 5.815, -6.428], [0.002, 4.357, -5.912], [2.517, 4.36, -5.92], [-1.255, 2.181, -5.912], [0.001, 0.003, -5.914], [5.035, 4.357, -5.912], [1.262, 6.539, -5.908], [3.781, 2.186, -5.91], [1.255, 2.178, -5.908], [-1.259, 6.542, -5.907], [-1.258, 2.182, -4.37], [-0.001, 4.362, -4.369], [2.519, 4.359, -4.374], [3.778, 2.184, -4.37], [1.258, 6.542, -4.367], [5.036, 4.36, -4.369], [-0.002, 0.0, -4.37], [1.258, 2.18, -4.367], [-1.258, 6.543, -4.367], [5.036, 2.908, -3.854], [3.776, 5.088, -3.857], [6.292, 0.728, -3.856], [-0.001, 2.91, -3.854], [-1.261, 5.089, -3.855], [1.257, 0.727, -3.855], [2.517, 2.908, -3.855], [1.261, 5.087, -3.857], [3.776, 0.731, -3.854], [5.036, 2.907, -2.313], [3.777, 5.088, -2.313], [6.294, 0.727, -2.313], [0.0, 2.907, -2.313], [-1.259, 5.088, -2.313], [1.259, 0.727, -2.313], [2.518, 2.907, -2.313], [1.259, 5.088, -2.313], [3.777, 0.727, -2.313], [-1.259, 3.634, -1.799], [-2.518, 5.814, -1.799], [0.0, 1.454, -1.799], [1.259, 3.634, -1.799], [0.0, 5.814, -1.799], [2.518, 1.454, -1.799], [3.777, 3.634, -1.799], [2.518, 5.814, -1.799], [5.036, 1.454, -1.799], [-1.259, 3.634, -0.257], [-2.518, 5.814, -0.257], [0.0, 1.454, -0.257], [1.259, 3.634, -0.257], [0.0, 5.814, -0.257], [2.518, 1.454, -0.257], [3.777, 3.634, -0.257], [2.518, 5.814, -0.257], [5.036, 1.454, -0.257], [0.0, 4.361, 0.257], [-1.259, 6.541, 0.257], [1.259, 2.18, 0.257], [2.518, 4.361, 0.257], [1.259, 6.541, 0.257], [3.777, 2.18, 0.257], [5.036, 4.361, 0.257], [0.0, 0.0, 0.257], [-1.259, 2.18, 0.257], [0.0, 4.361, 1.799], [-1.259, 6.541, 1.799], [1.259, 2.18, 1.799], [2.518, 4.361, 1.799], [1.259, 6.541, 1.799], [3.777, 2.18, 1.799], [5.036, 4.361, 1.799], [0.0, 0.0, 1.799], [-1.259, 2.18, 1.799], [1.259, 5.088, 2.313], [3.777, 0.727, 2.313], [2.518, 2.907, 2.313], [3.777, 5.088, 2.313], [6.294, 0.727, 2.313], [5.036, 2.907, 2.313], [-1.259, 5.088, 2.313], [1.259, 0.727, 2.313], [0.0, 2.907, 2.313], [1.258, 5.083, 3.855], [3.776, 0.724, 3.853], [2.518, 2.903, 3.855], [3.774, 5.083, 3.855], [6.293, 0.718, 3.854], [5.031, 2.903, 3.852], [-1.263, 5.084, 3.854], [1.258, 0.723, 3.855], [-0.001, 2.9, 3.856], [3.775, 3.631, 4.37], [-0.004, 5.813, 4.363], [-2.519, 5.813, 4.368], [-1.263, 3.629, 4.363], [2.518, 1.449, 4.369], [2.516, 5.807, 4.373], [5.036, 1.45, 4.363], [1.259, 3.63, 4.367], [-0.004, 1.447, 4.37], [-0.006, 5.806, 5.901], [5.036, 1.451, 5.901], [-1.265, 3.632, 5.904], [2.515, 5.803, 5.915], [3.774, 3.626, 5.914], [1.257, 3.631, 5.909], [-2.525, 5.809, 5.916], [2.513, 1.445, 5.913], [0.002, 1.445, 5.913], [5.027, -0.003, 6.41], [6.296, 2.176, 6.416], [1.257, 2.181, 6.429], [-0.011, 4.352, 6.42], [2.514, -0.008, 6.429], [5.028, 4.36, 6.434], [2.524, 4.352, 6.435], [3.773, 6.532, 6.437], [3.777, 2.17, 6.428], [5.032, -0.012, 7.943], [6.295, 2.178, 7.952], [-0.011, 4.354, 7.953], [1.259, 2.18, 7.972], [2.53, 4.354, 7.978], [2.517, 0.004, 7.978], [3.773, 6.537, 7.99], [3.783, 2.181, 7.976], [5.036, 4.365, 7.992], [1.257, 5.062, 8.437], [6.276, 0.72, 8.461], [1.257, 0.733, 8.487], [3.784, 0.724, 8.476], [-0.009, 2.907, 8.481], [2.522, 2.9, 8.498], [-1.258, 5.098, 8.501], [5.054, 2.914, 8.48], [3.778, 5.085, 8.56], [1.246, 4.984, 9.786], [6.218, 0.697, 9.843], [1.246, 0.749, 9.88], [2.535, 2.885, 9.872], [-0.02, 2.927, 9.872], [-1.259, 5.147, 9.898], [5.103, 2.943, 9.872], [3.802, 0.714, 9.909], [3.765, 5.086, 9.968], [-0.129, 1.435, 11.235], [1.243, 6.12, 11.264], [3.85, 2.359, 11.243], [-1.374, 6.583, 11.446], [-1.186, 3.864, 11.463], [3.756, 5.33, 11.947], [1.594, 3.299, 12.073], [5.657, 1.179, 13.191], [1.034, 1.464, 13.846], [0.691, 4.831, 13.779], [3.748, 3.361, 13.843], [-1.93, 5.396, 14.314], [3.729, 1.054, 15.125], [-0.968, 2.677, 15.145], [2.762, 5.964, 15.091], [1.83, 3.253, 15.894], [-0.077, 5.392, 16.551], [4.676, 3.783, 16.505], [0.853, 0.489, 16.575], [5.615, 0.983, 17.188], [-0.036, 3.145, 17.97], [2.75, 4.885, 17.95], [2.795, 1.612, 17.904], [-1.866, 5.502, 18.634], [-0.18, 0.855, 19.638], [0.982, 6.066, 19.47], [4.88, 2.691, 19.172], [1.503, 3.309, 20.264]]}}], "notes_on_the_results": {"notes": ["the search could add or remove atoms at the chemical potentials given, as if from a reservoir, and the interface energy includes what that gained; had the two crystals been their only source, with pure elements left over, the same cells would give −4.10 J/m², or less if those elements reacted in turn"]}, "run_times": ["structure search with the learned potential PET-MAD, 2 runs (218 to 236 atoms): 1,365 to 1,675 s each on 16 vCPUs (AMD EPYC).", "r²SCAN relaxation in our DFT code, 2 runs (218 to 236 atoms): 471 to 677 s each on 16 vCPUs (Intel Xeon).", "r²SCAN single point in our DFT code, 2 runs (218 to 236 atoms): 656 to 892 s each on 16 vCPUs (Intel Xeon)."]}